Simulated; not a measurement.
{"formula": "MgMn2Si4O12", "space_group": "C2", "property": "Bader charges", "method": {"name": "r²SCAN+U (U = 1.7 eV on Mn), with Bader's analysis of the density", "program": "our DFT code", "known_error": "In our tests on over 100 crystals, our DFT code's and VASP's mean charges of an element differed by 0.01 e in the median, and by about 0.3 e at most, in perchlorates, where our DFT code's match a calculation with all the electrons."}, "notes": ["Sites are numbered by element in the order of the structure's list, and are given only where an element's atoms differ by 0.05 e or more.", "A Bader charge is not an oxidation state: in a salt it's usually smaller, and in an alloy it also counts how the atoms share the space.", "Our own script averages the atoms' charges, and gives any maximum of the density on a bond between two like atoms of a non-metal or metalloid to those atoms.", "The remaining notes are on the crystal's structure and ground state.", "In our tests on oxides, the gap in r²SCAN with a U missed measured ones by 0.5 eV on average, and was about as often too wide as too narrow.", "r²SCAN+U can choose the wrong magnetic order, or give one to a crystal that really has none."], "caution": "The crystal's structure or ground state is in some doubt; see the notes after the results.", "structure": {"cell": {"a": 9.511, "b": 8.487, "c": 5.39, "beta": 108.12}, "sites": [["Mg", "2a", 0, -0.0006, 0], ["Mn", "2a", 0, 0.3727, 0], ["Mn", "2b", 0, 0.1908, 0.5], ["Si", "4c", 0.1986, 0.6876, 0.9718], ["Si", "4c", 0.2007, 0.8644, 0.4788], ["O", "4c", 0.1197, 0.1887, 0.9275], ["O", "4c", 0.1215, 0.0347, 0.4082], ["O", "4c", 0.1213, 0.3521, 0.4207], ["O", "4c", 0.1379, 0.7788, 0.6935], ["O", "4c", 0.1392, 0.7923, 0.1771], ["O", "4c", 0.1436, 0.5108, 0.9632]], "relaxed_in": "r²SCAN+U (U = 1.7 eV on Mn)", "starting_structure": "a calculated one from the Materials Project"}, "values": {"mean_charges_e": {"Mg": 1.78, "Mn": 1.92, "Si": 3.33, "O": -1.58}, "charges_of_unlike_sites_e": {"O1": -1.57, "O2": -1.55, "O3": -1.49, "O4": -1.69, "O5": -1.7, "O6": -1.49}, "mean_basin_volumes_Å3": {"Mg": 5.1, "Mn": 7.8, "Si": 2.8, "O": 14.5}}, "ground_state": {"method": "r²SCAN+U", "program": "our DFT code", "energy_above_hull_meV_per_atom": 59, "magnetic_order": "ferrimagnetic"}, "notes_on_the_results": {"notes": ["The remaining notes are on the crystal's structure and ground state.", "Learned potentials relaxed some other structures of this formula and put them higher, and DFT didn't calculate them, so one may still be lower.", "In rougher runs, whose k-points may differ, another magnetic order lies only 2.3 meV per Mn above the one that is given, and has a gap in r²SCAN+U that is about 0.5 eV wider."]}, "run_times": {"this_property": ["Our DFT code, r²SCAN+U single point with Bader charges (19 atoms, 196 k-points, spin-polarised): 43 s on 16 vCPUs (AMD EPYC)."]}}